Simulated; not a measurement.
{"formula": "TlAg2SnCl8", "space_group": "P-1", "property": "Mössbauer parameters", "of": {"nucleus": "119Sn"}, "method": {"name": "r²SCAN+rVV10", "program": "dft", "known_error": "In our tests its isomer shifts missed 27 measured ones by 0.12 mm/s on average, and its splittings were typically a quarter off, and too large for tin(II)."}, "notes": ["The parameters are for atoms at rest. Velocities are for the γ ray of 23.87 keV. The splitting has the sign of eQVzz, for the excited level's tabulated quadrupole moment Q of −132 mb (Stone, IAEA, INDC(NDS)-0833, 2021).", "The isomer shift is against CaSnO₃ or SnO₂, from the density at the nucleus by a straight line that is fitted to the measured shifts of 27 sites. How well it ranks similar crystals hasn't been tested.", "Spin–orbit coupling is left out, which can move the gradients at and beside Tl and Sn. In our tests it moved some heavy elements' by next to nothing, and Bi's in Bi₂Se₃ by over half.", "Where the asymmetry is near 1, the signs and Vzz's axis say little."], "caution": "The crystal's structure or ground state is in some doubt; see the notes after the results.", "structure": {"cell": {"a": 6, "b": 6.25, "c": 8.299, "alpha": 93.66, "beta": 93.6, "gamma": 91.41}, "sites": [["Tl", "1a", 0, 0, 0], ["Ag", "2i", 0.4346, 0.4597, 0.7585], ["Sn", "1b", 0, 0, 0.5], ["Cl", "2i", 0.2038, 0.8076, 0.2897], ["Cl", "2i", 0.2534, 0.8623, 0.7119], ["Cl", "2i", 0.2482, 0.3163, 0.4864], ["Cl", "2i", 0.2979, 0.3314, 0.0271]], "relaxed_in": "r²SCAN+rVV10", "starting_structure": "a calculated one from the Alexandria database"}, "values": {"sites": {"Sn": {"isomer_shift_mm_per_s": 0.82, "quadrupole_splitting_mm_per_s": -0.1, "Vzz_1e21_V_per_m2": 1.03, "asymmetry": 0.95, "Vzz_axis": "at 42° to its shortest bond (to Cl)"}}}, "ground_state": {"method": "r²SCAN+rVV10", "program": "dft", "energy_above_hull_meV_per_atom": 71, "magnetic_order": "none"}, "notes_on_the_results": {"notes": ["By Löwdin's projections, Sn's valence shell holds 1.08 s and 1.74 p electrons, of which the p orbital along the axis of Vzz holds 0.58 electrons, and the two across it 0.58 each on average. These counts move charge from anions to cations, so they compare only between sites with like neighbours, and to about 0.03 electron. In our tests an imbalance of under 0.2 electron followed the gradient poorly. In a few test crystals an s electron was worth about +3.6 mm/s of shift, and a p electron −0.4.", "The remaining notes are on the crystal's structure and ground state.", "The crystal's strongest bonds, judged by their lengths, formed layers before its relaxation, and now form a three-dimensional network.", "The ground state's Fermi level lies about 0.4 eV below a gap of about 1.0 eV, with 1 hole between them for every 12 atoms.", "In our runs, under 1% of the halogen-rich crystals that began from a measured structure were metals without moments. So the real crystal may distort, split its valences or take moments, and have a gap, though HSE06 seldom opened one in such a metal's own structure."]}, "run_times": {"this_property": ["r²SCAN+rVV10 single point with electric field gradients, 2 runs (12 atoms): 27 s (280 k-points) and 36 s (624 k-points) on 16 vCPUs (Intel Xeon).", "r²SCAN+rVV10 single point (12 atoms, 280 k-points): 48 s on 16 vCPUs (Intel Xeon).", "Together these used 30 vCPU-minutes."]}}